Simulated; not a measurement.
{"formula": "Cr2RhIr", "space_group": "Cmmm", "property": "altermagnetism and spin splitting", "method": {"name": "r²SCAN", "program": "dft", "known_error": "Its classing of a given order agreed with a second analysis for all 137 antiferromagnets in our tests, so it is as sure as the calculated order and structure."}, "notes": ["In the calculated order, spins are opposed in all of the Cr–Cr pairs at 2.72 Å and in none at 3.68 Å. The real crystal's pattern can be another.", "The values leave out spin–orbit coupling.", "The remaining notes are on the crystal's structure and ground state.", "r²SCAN puts the magnetic metals Cr, Fe and Co too low in energy beside many of their compounds, so one that has been made can seem unstable, most of all where that element is among its competing phases.", "r²SCAN can give a metal moments that are too large, or that the real one lacks, and can choose the wrong order.", "r²SCAN's large moments on Cr made several metals' volumes over 5% too large in our tests."], "structure": {"cell": {"a": 5.439, "b": 7.368, "c": 2.718}, "sites": [["Cr", "4e", 0.25, 0.25, 0], ["Rh", "2c", 0.5, 0, 0.5], ["Ir", "2d", 0, 0, 0.5]], "relaxed_in": "r²SCAN", "starting_structure": "a calculated one from the Alexandria database"}, "values": {"is_altermagnet": false, "largest_spin_moment_within_a_sphere_μB": 2.79, "best_other_order_less_best_altermagnet_meV_per_magnetic_atom": -80}, "ground_state": {"method": "r²SCAN", "program": "dft", "energy_above_hull_meV_per_atom": 9, "magnetic_order": "antiferromagnetic"}, "notes_on_the_results": {"notes": ["It isn't an altermagnet, since a translation takes one spin's atoms to the other's, which makes the two spins' bands the same at every k-point. Of the orders that were searched, the best altermagnet lies 80 meV per Cr higher. That compares the best order of each sort on the structure and k-points of the search's rougher runs, and so leaves out what each gains by relaxing."]}}